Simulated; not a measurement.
{"formula": "LaCu2", "space_group": "I4_1/amd", "property": "optical response and colour of a metal", "method": {"name": "r²SCAN", "program": "dft", "known_error": "In our tests on 21 metals, its reflectance near 633 nm missed the measured one by 4 percentage points in the median, but by 19 to 28 in copper, TiN and AuAl₂, and in an earlier test by 38 in VN."}, "notes": ["The spectrum is that of independent particles, without local fields or spin–orbit coupling. The free electrons' damping isn't calculated, but taken as 0.1 eV. The transitions between bands are smeared by 0.1 eV, and their lifetimes, which would smooth peaks and dips, are left out.", "A reflectance is a flat surface's at normal incidence, and the colour is that of its mirror reflection in daylight. They and ε are means over polarisations. The film is free-standing and has that mean ε, and the sunlight is AM1.5G. The sphere is far smaller than the wavelength, and a value for a range is a mean over photon energy. The dip is the lowest clear local minimum from 390 to 750 nm, and its place is only rough.", "r²SCAN puts the filled d bands of Cu too high, so any transitions from them begin too low, in a true metal by some tenths of an eV. r²SCAN misplaces the f levels of La, so the transitions from or to them are unreliable.", "The lowest plasmon is taken as the first energy at which ε₁ rises through zero with an ε₂ under 2, or under 5 if that zero is sharp. The strongest peak of energy loss can lie far higher. Over 8 eV ε₁ often grazes zero, so the plasmon can be many eV wide, and another zero could have counted. Its energy hasn't been tested against measurement."], "caution": "The crystal's structure or ground state is in some doubt; see the notes after the results.", "values": {"unscreened_plasma_energy_of_free_electrons_eV": 4.01, "least_unscreened_plasma_energy_over_polarisations_eV": 3.91, "polarisation_of_plasmon_and_onset": "none, as they are those of the mean ε", "lowest_plasmon_eV": 11.69, "interband_onset_eV": null, "reflectance_percent": {"450 nm": 44, "550 nm": 62, "633 nm": 71, "650 nm": 71}, "permittivity_at_633_nm": {"ε1": -13, "ε2": 15}, "dip_in_reflectance": {"wavelength_nm": 410, "reflectance_percent": 40}, "interband_ε2": {"0.5 eV": 86, "0.75 eV": 54, "1 eV": 35, "1.25 eV": 29, "1.5 eV": 27, "2 eV": 13, "3 eV": 8.3, "5 eV": 4.6}, "plasmonic_quality_−ε1/ε2_at_633_nm": 0.86, "colour_CIELAB": {"L*": 83, "a*": 3, "b*": 17, "C*": 17}, "sunlight_absorbed_by_an_opaque_piece_percent": 35, "daylight_through_a_10_nm_film_percent": 38, "width_of_hyperbolic_range_eV": 0.0, "absorption_of_a_small_sphere_in_water_um2_per_um3": {"400 to 700 nm": 26, "700 to 1350 nm": 4.1}, "mean_interband_ε2_from_800_to_2500_nm": 43}, "structure": {"origin_choice": 2, "cell": {"a": 4.026, "c": 15.433}, "sites": [["La", "4a", 0, 0.75, 0.125], ["Cu", "8e", 0, 0.25, 0.2938]], "relaxed_in": "r²SCAN", "starting_structure": "a calculated one from the Alexandria database"}, "ground_state": {"method": "r²SCAN", "program": "dft", "energy_above_hull_meV_per_atom": 11, "magnetic_order": "none"}, "notes_on_the_results": {"notes": ["The free electrons' plasma energy is 4.01 eV (3.9 across c and 4.2 along c). With the transitions between bands, the lowest plasmon lies at 11.69 eV, where the mean ε₁ rises through zero and ε₂, with the free electrons' part, is 0.75.", "Up to 8 eV, the mean ε₂ of the transitions between bands has a local peak of 9.9 at 3.5 eV. It is already over 1 at 0.3 eV, the lowest energy that is looked at, so no onset is given. A clear window, in which it stays under 1 just above the plasmon, is looked for only where the plasmon lies under 5 eV.", "At 633 nm, depending on the polarisation, it reflects 70% across c and 72% along c, a contrast of 2 points.", "The absorption of a small sphere of it in water has no strong, clear peak between 0.5 and 5 eV, but rises to 96 μm² per μm³ by 5 eV. The sphere's plasmon needs ε₁ near −3.5 and a small ε₂.", "From 5.77 eV to 6.01 eV, ε₁ is negative for one polarisation and positive for another, and that is the widest of several such stretches. But to count as hyperbolic it has to be larger in size than ε₂ in both, and no such range is 0.05 eV wide. Within that stretch it comes nearest at 5.88 eV, where ε is −2.7 + 4.3i across c and 0.46 + 4.0i along c.", "The remaining notes are on the crystal's structure and ground state.", "The crystal lies 11 meV per atom above another structure of this formula, a measured one (COD 1524225) in space group P6/mmm."]}, "run_times": {"this_property": ["r²SCAN single point with independent-particle optics (6 atoms, 512 k-points, 113 bands, k·p interpolation between the k-points): 63 s on 4 vCPUs (AMD EPYC)."]}}